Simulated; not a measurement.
{"formula": "TmCoIn5", "space_group": "P4/mmm", "property": "Raman spectrum", "method": {"name": "harmonic modes at Γ, from force constants by perturbation theory in r²SCAN", "program": "Our DFT code, with our own scripts for the modes and their symmetries", "known_error": "In our tests on 8 metals, half of 23 measured Raman lines were met within 2.1%, but three were 13 to 15% off."}, "notes": ["The lines' areas aren't calculated.", "The k-points can move a metal's low modes far: in our tests a denser mesh raised one by half in one metal, and made a large imaginary one real in another.", "Our tests of these vibrations against measurement had no crystal with a partly filled 4f shell in the core.", "The remaining notes are on the crystal's structure and ground state.", "Tm is calculated as trivalent, with its 4f electrons held in the core, so their moment and levels are left out. Its PAW file is pslibrary's, regenerated with an added f projector that was set by agreement with VASP.", "r²SCAN puts the magnetic metals Cr, Fe and Co too low in energy beside many of their compounds, so one that has been made can seem unstable, most of all where that element is among its competing phases."], "caution": "Some of these results are doubtful; see the notes after them.", "structure": {"cell": {"a": 4.525, "c": 7.393}, "sites": [["Tm", "1a", 0, 0, 0], ["Co", "1b", 0, 0, 0.5], ["In", "1c", 0.5, 0.5, 0], ["In", "4i", 0, 0.5, 0.3058]], "relaxed_in": "r²SCAN", "starting_structure": "a calculated one from the Materials Project"}, "values": {"lines_allowed_by_symmetry": 4, "strongest_line_cm-1": null, "strongest_line_percent_of_area": null, "strongest_line_efficiency_1e-9_per_cm_per_sr": null, "total_efficiency_1e-9_per_cm_per_sr": null, "lines": [{"frequency_cm-1": 72, "symmetry": "Eg", "kinetic_energy_and_motion": "In 100%"}, {"frequency_cm-1": 135, "symmetry": "Eg", "kinetic_energy_and_motion": "In 100%"}, {"frequency_cm-1": 155, "symmetry": "B1g", "kinetic_energy_and_motion": "In 100%"}, {"frequency_cm-1": 169, "symmetry": "A1g", "kinetic_energy_and_motion": "In 100%"}], "optical_modes_by_where_symmetry_allows_them": {"Raman": "A1g + B1g + 2Eg", "infrared": "3A2u + 4Eu", "neither Raman nor infrared": "B2u"}}, "ground_state": {"method": "r²SCAN", "program": "our DFT code", "energy_above_hull_meV_per_atom": 1, "magnetic_order_without_4f_moments": "none"}, "notes_on_the_results": {"notes": ["In r²SCAN the crystal has no gap, so any laser would be in resonance.", "A separate calculation of its harmonic spectrum, by frozen waves, found no imaginary mode at its own wavevectors."]}, "run_times": {"this_property": ["Our DFT code, r²SCAN DFPT Γ-point phonons with their ground state (7 atoms, 576 k-points): 8.8 min on 16 vCPUs (Intel Xeon)."]}}